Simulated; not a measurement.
{"formula": "Sc3MnRu4", "space_group": "P4/mmm", "property": "relaxed structure and formation energy", "method": {"name": "r²SCAN", "program": "dft", "known_error": "On magnetic metals in our tests, it missed measured formation enthalpies by 0.08 eV per atom and volumes by 2% on average. Its competing phases and elements may have used any of our builds. Put on one zero, their energies agreed within 0.13 meV per atom in nine of ten, but about one magnetic run in fifty ended in another state."}, "notes": ["A learned potential took the relaxation's first steps, and DFT finished it. No distortion of lower symmetry was looked for, except any that an order of spins or orbitals brings, so the crystal may be unstable against one.", "The hull is built from a list of measured and predicted phases of these elements, in the same method. Most of those were relaxed by a learned potential and then loosely by DFT, which in a few left the potential's cell as it was.", "In our tests the cohesive energies of 22 transition metals missed by 0.4 eV per atom on average, and a compound carries its elements' errors in proportion.", "The states at the Fermi level are averaged over about 0.1 eV.", "A label such as Sc1 counts that element's sites, in the structure's order.", "The formation energy is relative to hcp Sc (ferromagnetic in r²SCAN, unlike the real metal; the moments lower that metal by about 40 meV per Sc atom), antiferromagnetic δ-Mn (lower in r²SCAN than its usual form) and hcp Ru.", "Our list of phases has no other structure of this formula, so none was compared.", "r²SCAN can give a metal moments that are too large, or that the real one lacks, and can choose the wrong order."], "values": {"formation_energy_eV_per_atom": -0.424, "energy_above_hull_meV_per_atom": 28, "cohesive_energy_eV_per_atom": 5.49, "band_gap_eV": 0.0, "states_at_fermi_level_per_eV_per_atom": 0.59, "unenhanced_sommerfeld_coefficient_mJ_per_K2_per_mol_of_atoms": 1.38, "density_g_per_cm3": 7.93, "volume_Å3_per_atom": 15.55, "magnetic_order": "antiferromagnetic", "kind_of_order_is_decided_in_this_method": true, "net_moment_μB_per_formula_unit": 0.0, "dimensions_of_bonding": 3, "is_polar": false, "nearest_neighbours_Å": {"Mn–Ru": 2.63, "Sc–Ru": 2.73}, "neighbours": {"Sc1": "8 Ru at 2.75 Å and 6 Sc (4 at 3.15 and 2 at 3.19 Å)", "Sc2": "8 Ru (4 at 2.73 and 4 at 2.79 Å), 1 Mn at 3.08 Å and 5 Sc (4 at 3.15 and 1 at 3.19 Å)", "Mn": "8 Ru at 2.63 Å and 2 Sc at 3.08 Å", "Ru1": "8 Sc (4 at 2.73 and 4 at 2.75 Å) and 6 Ru (4 at 3.15, 1 at 3.24 and 1 at 3.26 Å)", "Ru2": "4 Mn at 2.63 Å, 5 Ru (1 at 2.79 and 4 at 3.15 Å) and 4 Sc at 2.79 Å"}, "shortest_distances_of_other_pairs_Å": {"Mn–Mn": 3.15}, "lowest_mixture_of_other_formulas": [{"formula": "ScRu", "space_group": "Pm-3m", "share_of_atoms": 0.583, "formation_energy_eV_per_atom": -0.559, "structure_is_from": "the Materials Project"}, {"formula": "ScRu2", "space_group": "P6_3/mmc", "share_of_atoms": 0.25, "formation_energy_eV_per_atom": -0.404, "structure_is_from": "the Materials Project"}, {"formula": "Mn3Ru", "space_group": "P4/mmm", "share_of_atoms": 0.167, "formation_energy_eV_per_atom": -0.151, "structure_is_from": "our own calculations"}], "energy_above_that_mixture_meV_per_atom": 28}, "structure": {"cell": {"a": 3.15, "c": 12.536}, "sites": [["Sc", "1a", 0, 0, 0], ["Sc", "2g", 0, 0, 0.2545], ["Mn", "1b", 0, 0, 0.5], ["Ru", "2h", 0.5, 0.5, 0.1291], ["Ru", "2h", 0.5, 0.5, 0.3889]], "relaxed_in": "r²SCAN", "before_relaxation": {"source": "a calculated one from the Alexandria database", "space_group": "P4/mmm", "cell": {"a": 3.151, "c": 12.673}, "sites": [["Sc", "1a", 0, 0, 0], ["Sc", "2g", 0, 0, 0.2543], ["Mn", "1b", 0, 0, 0.5], ["Ru", "2h", 0.5, 0.5, 0.13], ["Ru", "2h", 0.5, 0.5, 0.3902]]}}, "run_times": {"relaxation_and_ground_state": ["The learned potential PET-OMat, first guess at the structure, which DFT may not use (8 atoms): 10 s on 4 vCPUs (AMD EPYC).", "r²SCAN single point, 2 runs (8 atoms, spin-polarised): 13 s (72 k-points) and 21 s (256 k-points, light settings) on 4 vCPUs (AMD EPYC).", "r²SCAN relaxation, 3 runs (spin-polarised): from 12 s (8 atoms, 288 k-points, 6 steps) to 31 s (16 atoms, 144 k-points, 5 steps) on 16 vCPUs (AMD EPYC), summing to 69 s.", "r²SCAN single point, 5 runs (spin-polarised): from 13 s (8 atoms, 256 k-points, light settings) to 26 s (8 atoms, 676 k-points) on 4 vCPUs (AMD EPYC), summing to 1.8 min.", "r²SCAN single point, 5 runs (spin-polarised): from 11 s (16 atoms, 128 k-points, light settings) to 55 s (16 atoms, 392 k-points) on 16 vCPUs (AMD EPYC), summing to 2.5 min.", "r²SCAN single point with band energies (16 atoms, 392 k-points, bands at 187 k-points, spin-polarised): 69 s on 16 vCPUs (AMD EPYC).", "Together these used 87 vCPU-minutes."]}}